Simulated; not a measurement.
{"formula": "FeOF", "space_group": "I4_1/a", "property": "magnetocrystalline anisotropy and orbital moments", "method": {"name": "r²SCAN with spin–orbit coupling, in the projected form, by second variation, without the spins' canting", "program": "dft", "known_error": "On insulators with first-row d³ or high-spin d⁵ ions in our tests, it missed the measured anisotropy by up to 0.35 meV per magnetic atom. On eight of those in the DFT code, second variation missed by up to 0.13 meV, which was half of that crystal's measured value, and gave the wrong sign for one with a tiny anisotropy. r²SCAN has no unique form for spins that can tilt. On 60 random magnets with small cells, in the DFT code but with older PAW data and coarser k-meshes, the spin–orbit part in its multicollinear form, which we trust less, differed from the projected form's by a median of 21%, and had the other sign for 6."}, "notes": ["The anisotropy is for 0 K, and includes the dipolar energy. We haven't tested the orbital moments against measurements.", "The remaining notes are on the crystal's structure and ground state.", "In our tests on oxides, the gap in r²SCAN with a U missed measured ones by 0.5 eV on average, and was about as often too wide as too narrow.", "r²SCAN+U can choose the wrong magnetic order, or give one to a crystal that really has none."], "caution": "Some of these results are doubtful; see the notes after them.", "structure": {"origin_choice": 2, "cell": {"a": 9.38, "c": 6.074}, "sites": [["Fe", "16f", 0.0116, 0.0143, 0.2333], ["O", "16f", 0.0958, 0.4017, 0.9955], ["F", "16f", 0.099, 0.4032, 0.504]], "relaxed_in": "r²SCAN+U (U = 2.5 eV on Fe)", "starting_structure": "a calculated one from the Materials Project"}, "values": {"anisotropy_constant_MJ_per_m3": 0.65, "anisotropy_energy_meV_per_magnetic_atom": 0.13, "easy_axis": "c", "direction_is_clear_of_the_known_error": false, "orbital_moments_μB": {"spins along c": {"Fe": 0.016, "O": -0.002}, "spins along a": {"Fe": 0.016, "O": 0.002}}}, "ground_state": {"method": "r²SCAN+U", "program": "dft", "energy_above_hull_meV_per_atom": 10, "magnetic_order": "antiferromagnetic"}, "notes_on_the_results": {"notes": ["In the calculated order, spins are parallel out to 3.26 Å, and opposed in all of the Fe–Fe pairs at 3.40 Å and in all at 3.51 Å. The real crystal's pattern can be another.", "Spin–orbit coupling is added to the collinear state by second variation. In r²SCAN the spin moments within atomic spheres are Fe ±3.71, O ±0.11, F ±0.06 μB. This calculation leaves out the U, so its moments and gap differ from the ground state's. Without spin–orbit coupling, and on a rough k-mesh, the gap is about 1.8 eV.", "The easy axis comes out as c. Spins at right angles to it, along a, cost 0.135 meV per magnetic atom more, so K = 0.65 MJ/m³. In our tests on insulators semilocal functionals have missed by as much as this K, so which direction is easiest is in some doubt.", "In meV per magnetic atom, the energy along a less that along c is made of +0.012 from spin–orbit coupling in second variation and +0.122 from the dipolar fields between the atoms (without a sample's shape). Half the change in each element's spin–orbit energy is Fe +0.014, O +0.005, F −0.005. That splits what two elements cause together equally between them, and would add up to the first part if second order were exact.", "Orbital moments are means over a site's atoms, projected on orthogonalised (Löwdin) atomic orbitals, in second variation, and positive where parallel to the atom's spin.", "The dipolar part is summed over the spin density of the run without spin–orbit coupling. It leaves out each atom's field on itself, taking an atom to be all the points that lie nearest to it. With touching spheres as the atoms, it would be +0.116 meV per magnetic atom, in place of +0.122.", "In its projected form, r²SCAN sees the spin density only along the direction that is being tested, so a tilt of the spins away from that direction has no exchange field. Symmetry lets the spins cant when they lie along some of these directions. The projected form leaves out the energy of that canting, which can exceed the whole anisotropy, and reverse its sign. Second variation in the multicollinear form, which includes canting but can also give an ion a false anisotropy, above all one of spin ½, would make the whole energy along a less that along c +0.185 meV per magnetic atom, in place of +0.135.", "The finest k-mesh has 360 points, with a smearing of 0.05 eV. The directions are compared by their free energies at that smearing. The PAW data and the cutoff, of 627 eV, are the defaults of the DFT code.", "The remaining notes are on the crystal's structure and ground state.", "Another structure of this formula, one from the Materials Project in space group P4_2/m, lies 8 meV per atom below the crystal."]}, "run_times": {"this_property": ["r²SCAN single point (24 atoms, 45 k-points, spin-polarised): 21 s on 4 vCPUs (Intel Xeon).", "NumPy and SciPy, dipolar sum over the spin density: 18 s on 4 vCPUs (Intel Xeon).", "r²SCAN single point with force-theorem magnetic anisotropy, continued from the converged state, 2 runs (24 atoms, 45 k-points, 360-point k-mesh for the non-self-consistent bands, spin-polarised): 4.7 to 4.8 min each on 4 vCPUs (Intel Xeon).", "Together these used 40 vCPU-minutes."]}}